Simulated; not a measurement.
{"formula": "Pd4Au5", "space_group": "I4/mmm", "property": "relaxed structure and formation energy", "method": {"name": "r²SCAN", "program": "our DFT code", "known_error": "On alloys and other crystals with few anions or none in our tests, it missed measured formation enthalpies by 0.05 eV per atom and volumes by 1.5% on average. Its competing phases and elements may have used any of our builds. Put on one zero, their energies agreed within 0.13 meV per atom in nine of ten, but about one magnetic run in fifty ended in another state."}, "notes": ["A learned potential took the relaxation's first steps, and DFT finished it. No distortion of lower symmetry was looked for, except any that an order of spins or orbitals brings, so the crystal may be unstable against one.", "The values with spin–orbit coupling rest on a further run, with no atom moved. All the others leave it out. In our tests on six compounds, our DFT code and VASP differed by 0.01 eV per atom on average in the coupling's effect on the formation energy.", "The hull is built from a list of measured and predicted phases of these elements, in the same method. Most of those were relaxed by a learned potential and then loosely by DFT, which in a few left the potential's cell as it was.", "In our tests the cohesive energies of 22 transition metals missed by 0.4 eV per atom on average, and a compound carries its elements' errors in proportion.", "The states at the Fermi level are averaged over about 0.1 eV.", "A label such as Au1 counts that element's sites, in the structure's order.", "The formation energy is relative to fcc Pd (ferromagnetic in r²SCAN, unlike the real metal; the moments lower that metal by about 10 meV per Pd atom) and fcc Au.", "Our list of phases has no other structure of this formula, so none was compared."], "values": {"formation_energy_eV_per_atom": -0.1, "energy_above_hull_meV_per_atom": 10, "cohesive_energy_eV_per_atom": 3.82, "band_gap_eV": 0.0, "states_at_fermi_level_per_eV_per_atom": 0.41, "unenhanced_sommerfeld_coefficient_mJ_per_K2_per_mol_of_atoms": 0.97, "density_g_per_cm3": 15.96, "volume_Å3_per_atom": 16.31, "magnetic_order": "none", "formation_energy_with_spin_orbit_eV_per_atom": -0.11, "band_gap_with_spin_orbit_eV": 0.0, "states_at_fermi_level_with_spin_orbit_per_eV_per_atom": 0.42, "dimensions_of_bonding": 3, "is_polar": false, "nearest_neighbours_Å": {"Pd–Au": 2.82, "Au–Au": 2.83}, "neighbours": {"Pd": "8 Au (4 at 2.82, 2 at 2.84 and 2 at 2.86 Å) and 4 Pd (2 at 2.84 and 2 at 2.86 Å) [cuboctahedron]", "Au1": "4 Au at 2.83 Å and 8 Pd at 2.84 Å [cuboctahedron]", "Au2": "6 Pd (4 at 2.82 and 2 at 2.86 Å) and 6 Au (1 at 2.83, 4 at 2.87 and 1 at 2.92 Å) [cuboctahedron]"}, "lowest_mixture_of_other_formulas": [{"formula": "PdAu", "space_group": "I4_1/amd", "share_of_atoms": 0.593, "formation_energy_eV_per_atom": -0.111, "structure_is_from": "our own calculations"}, {"formula": "Pd4Au7", "space_group": "P-1", "share_of_atoms": 0.407, "formation_energy_eV_per_atom": -0.107, "structure_is_by_analogy": true}], "energy_above_that_mixture_meV_per_atom": 10}, "structure": {"cell": {"a": 8.579, "c": 3.989}, "sites": [["Pd", "8h", 0.3331, 0.3331, 0], ["Au", "2a", 0, 0, 0], ["Au", "8i", 0.3297, 0, 0]], "relaxed_in": "r²SCAN", "before_relaxation": {"source": "a calculated one from the Alexandria database", "space_group": "I4/mmm", "cell": {"a": 8.692, "c": 4.003}, "sites": [["Pd", "8h", 0.3332, 0.3332, 0], ["Au", "2a", 0, 0, 0], ["Au", "8i", 0.3296, 0, 0]]}}, "notes_on_the_results": {"notes": ["The relaxed crystal is itself among the listed phases, one from OQMD.", "No lower state came from starting with parallel or opposed spins."]}, "run_times": {"relaxation_and_ground_state": ["The learned potential PET-MAD, first guess at the structure, which DFT may not use (9 atoms): 11 s on 4 vCPUs (AMD EPYC).", "Our DFT code, r²SCAN single point, 9 runs: from 7 s (9 atoms, 81 k-points, spin-polarised) to 29 s (18 atoms, 96 k-points, spin-polarised, light settings) on 4 vCPUs, summing to 2.6 min.", "Our DFT code, r²SCAN single point, 2 runs: 10 s (18 atoms, 96 k-points, spin-polarised, light settings) and 21 s (9 atoms, 648 k-points) on 16 vCPUs.", "Our DFT code, r²SCAN relaxation (9 atoms, 320 k-points, 7 steps): 21 s on 4 vCPUs (Intel Xeon 6975P-C).", "Our DFT code, r²SCAN relaxation (9 atoms, 648 k-points, 6 steps): 12 s on 16 vCPUs (AMD EPYC).", "Our DFT code, r²SCAN single point with band energies (9 atoms, 320 k-points, bands at 150 k-points): 24 s on 4 vCPUs (Intel Xeon 6975P-C).", "Our DFT code, r²SCAN single point with density of states (9 atoms, 192 k-points, 1,536-point k-mesh for the density of states): 25 s on 4 vCPUs (Intel Xeon Platinum 8488C).", "Our DFT code, r²SCAN+SOC single point with density of states (9 atoms, 192 k-points, 1,536-point k-mesh for the density of states): 28 s on 16 vCPUs (Intel Xeon).", "Together these used 35 vCPU-minutes."]}}